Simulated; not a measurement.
{"formula": "FeNbO4", "space_group": "P2/c", "property": "effective masses", "method": {"name": "r²SCAN+U without spin–orbit coupling or phonons, as the bare bands' conductivity masses, averaged over each edge's carriers at 300 K", "program": "The DFT code and BoltzTraP2 26.3.1", "known_error": "We have no test on magnets or on bands as narrow as its electrons', whose masses depend strongly on the functional and the U, and whose real carriers often hop as small polarons."}, "notes": ["A carrier's mass is the harmonic mean over directions.", "The distance to the next band is the least at one k-point, among the states within 0.1 eV of the edge.", "The moments are held in their order, which a real crystal may have lost at 300 K. Another order, even of nearly the same energy, can halve or double a heavy mass.", "These masses can depend strongly on the U, and with the same U two codes differed by a quarter in one of our tests. Real carriers in such a crystal may hop as small polarons, which are left out.", "The remaining notes are on the crystal's structure and ground state.", "In our tests on oxides, the gap in r²SCAN with a U missed measured ones by 0.5 eV on average, and was about as often too wide as too narrow.", "r²SCAN+U can choose the wrong magnetic order, or give one to a crystal that really has none."], "values": {"electron_mass_mₑ": 15, "electron_masses_by_direction_mₑ": {"at 4° from c": 10, "along b": 14, "at 4° from the normal to the bc plane": 29}, "electron_density_of_states_mass_mₑ": 14, "effective_density_of_conduction_states_at_300_K_per_cm3": 1.3e+21, "distance_to_the_next_conduction_band_of_its_spin_eV": 0.0, "hole_mass_mₑ": 2.4, "hole_masses_by_direction_mₑ": {"at 12° from c": 1.6, "at 12° from the normal to the bc plane": 2.2, "along b": 6.6}, "hole_density_of_states_mass_mₑ": 4.2, "effective_density_of_valence_states_at_300_K_per_cm3": 2.2e+20, "distance_to_the_next_valence_band_of_its_spin_eV": 0.13}, "structure": {"cell": {"a": 4.668, "b": 5.631, "c": 4.994, "beta": 90.54}, "sites": [["Fe", "2e", 0, 0.1696, 0.25], ["Nb", "2f", 0.5, 0.684, 0.25], ["O", "4g", 0.2315, 0.1153, 0.917], ["O", "4g", 0.275, 0.3873, 0.4237]], "relaxed_in": "r²SCAN+U (U = 2.5 eV on Fe)", "starting_structure": "a measured one from the Crystallography Open Database"}, "ground_state": {"method": "r²SCAN+U", "program": "dft", "energy_above_hull_meV_per_atom": 0, "magnetic_order": "antiferromagnetic"}, "notes_on_the_results": {"notes": ["The magnetic cell is twice as large as the crystal's primitive cell. That folds the bands, so the next band can be the same one, brought from another wavevector."]}, "run_times": {"this_property": ["r²SCAN+U single point with band energies, 6 runs (24 atoms, 150 k-points, spin-polarised): from 20 s (bands at 2 k-points) to 89 s (bands at 275 k-points) on 16 vCPUs (AMD EPYC), summing to 5.8 min.", "BoltzTraP2, band interpolation and Boltzmann transport (24 atoms, 22 bands, 569 irreducible k-points): 13 s on 4 vCPUs (AMD EPYC).", "Together these used 93 vCPU-minutes."]}}